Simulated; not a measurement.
{"formula": "Ba3Ce2O6", "space_group": "C2/m", "property": "magnetic ground state among collinear orders", "method": {"name": "r²SCAN+U (U = 1 eV on Ce)", "program": "dft", "known_error": "On oxides and halides of Ce and uranium we have tested it on only two measured magnets, which are too few to give its error."}, "notes": ["The moments are spins alone, and a site's is that within a sphere whose radius is about 0.4 of its atom's shortest bond.", "In our tests on UO₂, CeO₂ and CeF₃, the gap in r²SCAN+U was about 1 to 3 eV too narrow (against the measured gaps in Chen and Kaltsoyannis, J. Phys. Chem. C 126, 11426, 2022; Lukens et al., Chemical Science, 2023; and Itoh et al., Journal of Luminescence, 2009)."], "caution": "Some of these results are doubtful; see the notes after them.", "values": {"magnetic_order": "antiferromagnetic", "kind_of_order_is_decided_in_this_method": false, "net_moment_μB_per_formula_unit": 0.0, "site_moments_μB": {"Ce": [0.73, -0.73]}, "list_of_orders_from_another_structure_or_filling": [{"order": "the ground state's order (spins opposed in all of the Ce–Ce pairs at 4.37 Å, half at 4.53 Å and half at 7.23 Å)", "energy_meV_per_magnetic_atom": -24}, {"order": "spins opposed in all of the Ce–Ce pairs at 4.37 Å, all at 4.53 Å and half at 7.23 Å", "energy_meV_per_magnetic_atom": -23}, {"order": "spins opposed in all of the Ce–Ce pairs at 4.37 Å, none at 4.53 Å and all at 7.23 Å", "energy_meV_per_magnetic_atom": -23}, {"order": "spins opposed in all of the Ce–Ce pairs at 4.37 Å, none at 4.53 Å and none at 7.23 Å", "energy_meV_per_magnetic_atom": -22}, {"order": "parallel spins", "energy_meV_per_magnetic_atom": 0}]}, "structure": {"cell": {"a": 22.085, "b": 4.558, "c": 4.523, "beta": 101.16}, "sites": [["Ba", "2a", 0, 0, 0], ["Ba", "4i", 0.1834, 0, 0.1351], ["Ce", "4i", 0.3996, 0, 0.4077], ["O", "4i", 0.0857, 0, 0.5849], ["O", "4i", 0.2981, 0, 0.2272], ["O", "4i", 0.4197, 0, 0.9249]], "relaxed_in": "r²SCAN+U (U = 1 eV on Ce)", "starting_structure": "a calculated one from the Alexandria database"}, "ground_state": {"method": "r²SCAN+U", "program": "dft", "energy_above_hull_meV_per_atom": 99}, "notes_on_the_results": {"notes": ["By their coarse meshes of k-points, the list's energies can be several meV off.", "The runs in the list of orders had another structure, spin state or filling of the orbitals than the ground state, so their energies don't measure the coupling of its spins.", "The crystal's relaxation began in space group I4/mmm with 11 atoms in the primitive cell, and didn't keep that symmetry.", "The magnetic order is undecided, since the states that were compared may fill their orbitals differently. The values are for the one that ends lowest. Spins are opposed in all of the Ce–Ce pairs at 4.35 Å and in all at 4.52 Å. The pairs that O bridges at over 140° are Ce–O–Ce at 4.52 Å (158°), all opposed; and Ce–O–Ce at 4.56 Å (164°), all parallel.", "This is the lowest state found from nine collinear starts. The list's distances and energies, per Ce, are from rougher runs with fewer k-points, on the structure to which parallel spins first relaxed. With the two compared states relaxed and with the full k-points, this state lies 13.0 meV per Ce below parallel spins. The list leaves out further states, from −3.3 up.", "In our runs on such 4f spins, the parallel order and the best opposed one mostly lie within a few meV, so a difference this large probably comes from another filling of the 4f orbitals. So the order is in doubt.", "Parallel spins gain 32 meV per Ce by a distortion that changes the crystal's symmetry, to which an opposed order led, and the comparison allows for that. Much of that gain may come from another filling of the f orbitals, and not from the atoms' moves.", "The electrons with a U may settle in several states, and this is the lowest that a search found in this cell. The orbitals with a U have less symmetry than the starting structure, and the atoms were free to follow. An order of f orbitals can distort a crystal far more here than it really does. The moment on Ce is the spin alone, without the orbital moment, which opposes the spin and is usually larger. A run that starts from free atoms' orbitals, with high parallel spins, ends instead in a metal. That lies 4 meV per atom above the lowest state that a search of the orbitals finds, with both on a starting guess that a learned potential had relaxed and DFT hadn't."]}}